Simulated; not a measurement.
{"formula": "CaLaNi6Pt2B2", "space_group": "P6/mmm", "property": "relaxed structure and formation energy", "method": {"name": "r²SCAN", "program": "dft", "known_error": "On alloys and other crystals with few anions or none in our tests, it missed measured formation enthalpies by 0.05 eV per atom and volumes by 1.5% on average. Its competing phases and elements may have used any of our builds. Put on one zero, their energies agreed within 0.13 meV per atom in nine of ten, but about one magnetic run in fifty ended in another state."}, "notes": ["A learned potential took the relaxation's first steps, and DFT finished it. No distortion of lower symmetry was looked for, except any that an order of spins or orbitals brings, so the crystal may be unstable against one.", "The values with spin–orbit coupling rest on a further run, with no atom moved. All the others leave it out.", "The hull is built from a list of measured and predicted phases of these elements, in the same method. Most of those were relaxed by a learned potential and then loosely by DFT, which in a few left the potential's cell as it was.", "In our tests the cohesive energies of 22 transition metals missed by 0.4 eV per atom on average, and a compound carries its elements' errors in proportion.", "The states at the Fermi level are averaged over about 0.1 eV.", "Our list of phases has no other structure of this formula, so none was compared."], "structure": {"cell": {"a": 5.152, "c": 7.027}, "sites": [["Ca", "1a", 0, 0, 0], ["La", "1b", 0, 0, 0.5], ["Ni", "6i", 0.5, 0, 0.1905], ["Pt", "2d", "1/3", "2/3", 0.5], ["B", "2c", "1/3", "2/3", 0]], "relaxed_in": "r²SCAN", "before_relaxation": {"source": "a calculated one from the Open Quantum Materials Database", "space_group": "P6/mmm", "cell": {"a": 5.188, "c": 7.106}, "sites": [["Ca", "1a", 0, 0, 0], ["La", "1b", 0, 0, 0.5], ["Ni", "6i", 0.5, 0, 0.1904], ["Pt", "2d", "1/3", "2/3", 0.5], ["B", "2c", "1/3", "2/3", 0]]}}, "values": {"formation_energy_eV_per_atom": -0.547, "energy_above_hull_meV_per_atom": 15, "cohesive_energy_eV_per_atom": 5.35, "band_gap_eV": 0.0, "states_at_fermi_level_per_eV_per_atom": 0.26, "unenhanced_sommerfeld_coefficient_mJ_per_K2_per_mol_of_atoms": 0.61, "density_g_per_cm3": 9.69, "volume_Å3_per_atom": 13.46, "magnetic_order": "none", "formation_energy_with_spin_orbit_eV_per_atom": -0.539, "band_gap_with_spin_orbit_eV": 0.0, "states_at_fermi_level_with_spin_orbit_per_eV_per_atom": 0.28, "dimensions_of_bonding": 3, "is_polar": false, "nearest_neighbours_Å": {"Ni–B": 2.0, "Ni–Pt": 2.63, "Ca–Ni": 2.9, "La–Pt": 2.97}, "neighbours": {"Ca": "12 Ni at 2.90 Å, 6 B at 2.97 Å and 2 La at 3.51 Å", "La": "6 Pt at 2.97 Å, 12 Ni at 3.37 Å and 2 Ca at 3.51 Å", "Ni": "2 B at 2.00 Å (96° apart), 5 Ni (4 at 2.58 and 1 at 2.68 Å), 2 Pt at 2.63 Å, 2 Ca at 2.90 Å and 2 La at 3.37 Å", "Pt": "6 Ni at 2.63 Å, 3 La at 2.97 Å and 3 Pt at 2.97 Å", "B": "6 Ni at 2.00 Å and 3 Ca at 2.97 Å"}, "lowest_mixture_of_other_formulas": [{"formula": "LaNi12B6", "space_group": "Cmc2_1", "share_of_atoms": 0.519, "formation_energy_eV_per_atom": -0.407, "structure_is_from": "the Materials Project"}, {"formula": "LaNi4Pt", "space_group": "Cmmm", "share_of_atoms": 0.197, "formation_energy_eV_per_atom": -0.446, "structure_is_from": "the Materials Project"}, {"formula": "Ca2NiPt3", "space_group": "R-3m", "share_of_atoms": 0.18, "formation_energy_eV_per_atom": -0.871, "structure_is_from": "our own calculations"}, {"formula": "CaLaPt2", "space_group": "Amm2", "share_of_atoms": 0.087, "formation_energy_eV_per_atom": -1.148, "structure_is_from": "Alexandria"}, {"formula": "CaLaNi8B2", "space_group": "P6/mmm", "share_of_atoms": 0.016, "formation_energy_eV_per_atom": -0.375, "structure_is_from": "OQMD"}], "energy_above_that_mixture_meV_per_atom": 15}, "notes_on_the_results": {"notes": ["The formation energy is relative to fcc Ca, double hcp La, ferromagnetic fcc Ni, fcc Pt and α-rhombohedral B.", "No lower state came from starting with parallel spins."]}, "run_times": {"relaxation_and_ground_state": ["The learned potential PET-OMat, first guess at the structure, which DFT may not use (12 atoms): 11 s on 4 vCPUs (AMD EPYC).", "r²SCAN single point, 5 runs (12 atoms): from 12 s (245 k-points, light settings) to 27 s (700 k-points) on 4 vCPUs (Intel Xeon), summing to 97 s.", "r²SCAN relaxation (12 atoms, 294 k-points, 5 steps): 26 s on 16 vCPUs (Intel Xeon).", "r²SCAN single point with band energies (12 atoms, 384 k-points, bands at 146 k-points): 18 s on 16 vCPUs (Intel Xeon).", "r²SCAN single point with density of states (12 atoms, 144 k-points, 1,152-point k-mesh for the density of states): 24 s on 4 vCPUs (Intel Xeon).", "r²SCAN+SOC single point with density of states (12 atoms, 144 k-points, 1,152-point k-mesh for the density of states): 29 s on 16 vCPUs (Intel Xeon).", "Together these used 28 vCPU-minutes."]}}